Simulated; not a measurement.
{"about": "The threshold displacement energy is the least kinetic energy that one atom of a crystal has to be given for a defect to be left behind. It decides which ions and electrons damage the crystal in plasma etching, ion implantation and electron microscopy, and it depends strongly on the direction of the kick.", "case": "F, bonded to 2 Al, in AlF3 (α-AlF₃ structure), kicked in one direction (about 3° off [0 0 0 1], 54° from pointing at a bonded neighbour)", "series": ["Displacing F, bonded to 2 Al, in AlF3 (α-AlF₃ structure), as the kick's direction (indexed in hexagonal axes) changes", "Displacing an atom X, bonded to 2 A, in crystals AX3 of the α-AlF₃ structure, with the kick's direction fixed (about 3° off [0 0 0 1], 54° from pointing at a bonded neighbour), as the crystal changes"], "method": "Born–Oppenheimer molecular dynamics in r²SCAN, in VASP (plane waves to 450 eV, the PAW files Al_GW, F_GW_new, the Γ point alone, no spin, and Gaussian smearing of 0.1 eV), in a cell of 176 atoms at the lattice constants of r²SCAN. One atom of the relaxed crystal is given the kick, and our own velocity Verlet integrator moves the atoms on VASP's forces. Friction on the half of the atoms that lie farthest from the kick stands in for the rest of the crystal. A trajectory ends once every atom is back on a site of its own element, though not necessarily its first one, or once the damage has stopped changing. What is left is then relaxed, and counts as damage if an atom is still out of place and the cell lies over 0.5 eV above the perfect one. The kick is raised in strides of 20%, or more while no atom gets far, and the first stride that leaves damage is halved. Where an atom first went over 1.8 bonds and came back, at under two thirds of the threshold, the kicks 9.5% on either side are tried too. In this direction the damage was watched three times as long as in others, since that of one kick had healed, or seemed to change, after the usual time.", "limits": "The nuclei are classical and start at rest, with no thermal or zero-point motion, which would blur the threshold. The electrons stay in their lowest state without spin, so excited states and doping play no part. The cell as a whole is neutral, though a vacancy and an interstitial in it can take opposite charges. Damage counts as lasting if it's still there at the end, however small the barrier to its healing, so much of it may not survive at room temperature. A stronger kick doesn't always leave more damage, and a narrow window of damage can be missed between the kicks that were tried, or below them.", "tests_of_the_method": "The cell's size, the friction and the rules for ending a trajectory were tested without DFT, on 180 thresholds in eight classical models of Si, diamond, SiC, GaN, CdTe, quartz and MgO, against longer runs in cells of about 4,000 atoms with no friction, and with the damage relaxed in both. Of the thresholds for any damage, 60% were the same and 86% within 20%, but 8% differed by over a factor of 1.5, and those for a vacancy and an interstitial did about as well. In the same models a search in steps of 9.5% found a lower window of damage in a tenth of the cases, a median 30% lower. The PAW files' errors at short range are from two free atoms' energy in r²SCAN, in VASP at 400 eV, less that with all electrons, in PySCF. Of 24 relaxed vacancy–interstitial pairs that were drawn at random (in Al2O3, AlN, GaAs, Ge, MgO, Si3N4, SiC, SiGe, SiO2), and run for 0.5 ps at about 250 K, 24 lasted. ", "lab_check": "In crystals of this sort these thresholds haven't been checked against measurements. In oxides, the same method's least thresholds for O came out 60% and 72% under two measured ones.", "crystal_in_r²SCAN": {"name": "AlF3 (α-AlF₃ structure)", "axes_in_which_directions_are_indexed_Å": {"a": [4.844, 0.0, 0.0], "b": [-2.422, 4.195, 0.0], "c": [0.0, 0.0, 12.475]}, "volume_per_atom_Å³": 10.56, "masses_Da": {"Al": 26.98, "F": 19.0}, "shortest_distance_between_the_supercell's_images_Å": 12.9, "the_struck_atom's_bonds_Å": {"Al": [1.8, 1.8]}, "the_struck_atom's_Bader_charge": -0.86, "mean_Bader_charges": {"Al": 2.58, "F": -0.86}}, "direction": {"name": "about 3° off [0 0 0 1], 54° from pointing at a bonded neighbour", "unit_vector": [0.053, 0.004, 0.999], "atoms_near_its_line": [{"element": "Al", "ahead_Å": 1.07, "aside_Å": 1.45}, {"element": "F", "ahead_Å": 2.03, "aside_Å": 1.54}, {"element": "F", "ahead_Å": 2.15, "aside_Å": 1.36}, {"element": "F", "ahead_Å": 4.12, "aside_Å": 0.83}]}, "threshold_displacement_energy_in_r²SCAN": {"for_any_lasting_damage": {"eV": 34.2, "between_eV": [32.6, 35.7]}, "for_a_vacancy_and_an_interstitial": {"eV": 34.2, "between_eV": [32.6, 35.7]}, "about": "Each is the middle of the two kicks that it lies between. The second needs an empty site: one that is left over when as many sites as possible are each given an atom of their own, within 0.8 of their shortest bond, or 0.65 for an atom of another element that has a nearer site. In this open network, an atom with up to four neighbours also fills its first site while it keeps half of them, and has no bond to its own element. And a left-over site with up to four neighbours counts as empty only if the changes in all the atoms' coordination numbers, taken without sign and with 2 more for each bond between anions, add up to more than its own number of neighbours. Otherwise the network is taken to have only switched bonds. The second is usually sought up to three times the first, or 153 eV. The first also counts switched bonds and swapped atoms, if they cost over 0.5 eV. Either counts damage among any of the crystal's elements, and not only the struck one."}, "kicks_tried_in_r²SCAN": [{"kick_eV": 11.9, "outcome": "no damage: the crystal healed", "farthest_move_of_the_struck_atom_Å": 2.29, "most_kinetic_energy_of_another_atom_eV": 1.2, "fs": 140, "steps": 61, "drift_in_energy_as_percent_of_the_kick": 1.4}, {"kick_eV": 14.3, "outcome": "no damage: the crystal healed", "farthest_move_of_the_struck_atom_Å": 2.73, "most_kinetic_energy_of_another_atom_eV": 1.3, "fs": 154, "steps": 64, "drift_in_energy_as_percent_of_the_kick": 1.0}, {"kick_eV": 17.2, "outcome": "no damage: the crystal healed, after 2 F atoms had changed places", "farthest_move_of_the_struck_atom_Å": 3.75, "most_kinetic_energy_of_another_atom_eV": 1.5, "fs": 691, "steps": 196, "drift_in_energy_as_percent_of_the_kick": -0.1}, {"kick_eV": 20.6, "outcome": "no damage: the crystal healed, after 4 F atoms had changed places", "farthest_move_of_the_struck_atom_Å": 4.48, "most_kinetic_energy_of_another_atom_eV": 2.1, "fs": 618, "steps": 182, "drift_in_energy_as_percent_of_the_kick": -0.8}, {"kick_eV": 24.8, "outcome": "no damage: the crystal healed, after 4 F atoms had changed places", "farthest_move_of_the_struck_atom_Å": 4.43, "most_kinetic_energy_of_another_atom_eV": 4.1, "fs": 589, "steps": 181, "drift_in_energy_as_percent_of_the_kick": -0.8}, {"kick_eV": 29.7, "outcome": "no damage: the crystal healed, after 4 F atoms had changed places", "farthest_move_of_the_struck_atom_Å": 4.39, "most_kinetic_energy_of_another_atom_eV": 6.8, "fs": 293, "steps": 118, "drift_in_energy_as_percent_of_the_kick": -0.4}, {"kick_eV": 32.6, "outcome": "no damage: the crystal healed, after 4 F atoms had changed places", "farthest_move_of_the_struck_atom_Å": 4.51, "most_kinetic_energy_of_another_atom_eV": 8.5, "fs": 362, "steps": 139, "drift_in_energy_as_percent_of_the_kick": -0.5}, {"kick_eV": 35.7, "outcome": "damage (empty sites: 1 F; atoms between sites or sharing one: 1 F)", "farthest_move_of_the_struck_atom_Å": 4.43, "most_kinetic_energy_of_another_atom_eV": 10.3, "stored_energy_eV": 5.6, "fs": 697, "steps": 223, "drift_in_energy_as_percent_of_the_kick": -1.0}], "course_of_the_weakest_damaging_kick_in_r²SCAN": {"kick_eV": 35.7, "columns": ["fs", "the struck atom's distance from its site, Å", "its kinetic energy, eV", "the cell's potential energy, eV"], "rows": [[2.95, 0.56, 33.85, 1.85], [4.14, 0.78, 32.19, 3.46], [5.97, 1.1, 29.17, 6.23], [9.18, 1.62, 23.72, 10.24], [13.48, 2.24, 20.6, 10.2], [20.62, 3.15, 11.42, 16.49], [30.07, 3.78, 4.15, 15.89], [44.82, 3.85, 0.23, 19.83], [69.27, 3.83, 1.21, 22.43], [101.42, 4.27, 0.39, 20.45], [151.73, 4.4, 0.13, 17.82], [227.43, 4.04, 0.22, 16.26], [341.84, 4.29, 0.03, 12.4], [509.38, 4.1, 0.06, 9.73]], "highest_potential_energy": {"eV": 23.55, "as_percent_of_the_kick": 66, "fs": 84.1, "the_struck_atom's_distance_from_its_site_Å": 4.16}, "most_kinetic_energy_of_another_atom": {"element": "F", "eV": 10.33, "fs": 29.0}, "closest_approaches_Å": {"Al–Al": 3.0, "Al–F": 1.45, "F–F": 1.41}, "error_of_the_PAW_files_for_two_free_atoms_that_close_as_percent_of_the_kick": {"Al–F": 0.2, "F–F": 0.2}}, "what_it_leaves_in_r²SCAN": {"kick_eV": 35.7, "the_struck_atom_ends": "on another site of its own element, 4.2 Å from its start", "empty_sites": [{"element": "F", "from_the_struck_atom's_site_Å": 0.0}], "atoms_out_of_place": 1, "those_atoms": [{"atom": "another F (number 12)", "moved_Å": 4.02, "nearest_site": "F", "from_that_site_Å": 1.36, "from_the_nearest_empty_site_or_its_periodic_image_Å": 7.96, "neighbours_Å": [["Al", 1.88], ["Al", 1.9]]}], "atoms_that_took_a_like_atom's_site": 1, "stored_energy_eV": 5.6, "stored_as_percent_of_the_kick": 16}, "energies_by_method": {"about": "Single points in VASP, without spin, on the r²SCAN structures from the kick of 35.7 eV, each less the perfect cell's energy in the same method. They show how far the methods agree on the energies behind the threshold, and aren't thresholds themselves.", "potential_energy_of_its_highest_frame": {"r²SCAN": {"eV": 23.55}, "PBEsol": {"eV": 22.5, "percent_over_r²SCAN": -4.5}, "RPBE": {"eV": 23.35, "percent_over_r²SCAN": -0.9}, "HSE06": {"eV": 23.67, "percent_over_r²SCAN": 0.5}, "with_other_settings": {"r²SCAN on four k-points": {"eV": 23.55, "percent_over_r²SCAN": 0.0}}, "the_methods_agree_on_its_sign": true}, "energy_stored_in_the_relaxed_damage": {"r²SCAN": {"eV": 5.6}, "PBEsol": {"eV": 5.32, "percent_over_r²SCAN": -4.9}, "RPBE": {"eV": 5.63, "percent_over_r²SCAN": 0.5}, "HSE06": {"eV": 5.63, "percent_over_r²SCAN": 0.5}, "with_other_settings": {"r²SCAN on four k-points": {"eV": 5.6, "percent_over_r²SCAN": 0.0}}, "the_methods_agree_on_its_sign": true}, "spin": "In r²SCAN, a start from parallel moments on the atoms around the damage finds no lower state with spin."}, "projectiles_from_r²SCAN's_threshold_for_any_damage": {"about": "The least energy with which each could hand a free atom of this element 34.2 eV, in one head-on collision. These aren't a real ion's thresholds: it loses energy on its way in and pushes on several atoms at once, but in a compound can hand on more by way of another element's atom.", "ions_eV": {"H": 179.0, "He": 59.5, "B": 37.0, "F": 34.2, "Ar": 39.1, "As": 53.0, "Xe": 77.4}, "electron_keV": 240.0}, "structures": {"about": "Lengths are in Å, positions are Cartesian, and atoms are counted from 0.", "primitive_cell": {"symbols": ["Al", "Al", "F", "F", "F", "F", "F", "F"], "cell": [[2.422, 1.3984, 4.1584], [-2.422, 1.3984, 4.1584], [0.0, -2.7967, 4.1584]], "positions": [[0.0, 0.0, 6.2376], [0.0, 0.0, 0.0], [-0.4481, -1.3984, 5.198], [1.435, 0.3111, 5.198], [-0.987, 1.0872, 5.198], [0.4481, 1.3984, 7.2772], [-1.435, -0.3111, 7.2772], [0.987, -1.0872, 7.2772]]}, "struck_atom_of_the_primitive_cell": 2, "supercell_in_primitive_vectors": [[0, 3, -2], [-2, 0, 3], [2, 1, 0]], "struck_atom_of_the_supercell": {"number": 2, "starts_at": [-5.292, -4.195, 9.356]}, "supercell_after_the_kick_of_35.7_eV": {"symbols": ["Al", "Al", "F", "F", "F", "F", "F", "F", "Al", "Al", "F", "F", "F", "F", "F", "F", "Al", "Al", "F", "F", "F", "F", "F", "F", "Al", "Al", "F", "F", "F", "F", "F", "F", "Al", "Al", "F", "F", "F", "F", "F", "F", "Al", "Al", "F", "F", "F", "F", "F", "F", "Al", "Al", "F", "F", "F", "F", "F", "F", "Al", "Al", "F", "F", "F", "F", "F", "F", "Al", "Al", "F", "F", "F", "F", "F", "F", "Al", "Al", "F", "F", "F", "F", "F", "F", "Al", "Al", "F", "F", "F", "F", "F", "F", "Al", "Al", "F", "F", "F", "F", "F", "F", "Al", "Al", "F", "F", "F", "F", "F", "F", "Al", "Al", "F", "F", "F", "F", "F", "F", "Al", "Al", "F", "F", "F", "F", "F", "F", "Al", "Al", "F", "F", "F", "F", "F", "F", "Al", "Al", "F", "F", "F", "F", "F", "F", "Al", "Al", "F", "F", "F", "F", "F", "F", "Al", "Al", "F", "F", "F", "F", "F", "F", "Al", "Al", "F", "F", "F", "F", "F", "F", "Al", "Al", "F", "F", "F", "F", "F", "F", "Al", "Al", "F", "F", "F", "F", "F", "F"], "cell": [[-7.2661, 9.7886, 4.1584], [-4.8441, -11.1869, 4.1584], [2.422, 4.1951, 12.4751]], "positions": [[-4.76, -2.59, 10.55], [-4.85, -2.79, 4.14], [-5.81, -4.48, 13.53], [-3.48, -2.54, 9.34], [-5.81, -1.82, 9.36], [-4.28, -1.28, 11.51], [-6.21, -3.14, 11.37], [-3.88, -3.88, 11.36], [-4.85, -5.59, 14.58], [-4.76, -5.8, 8.16], [-5.3, -6.97, 13.53], [-3.42, -5.25, 13.5], [-8.11, -4.15, 16.8], [-4.37, -4.2, 15.6], [-6.27, -5.89, 15.63], [-3.84, -6.69, 15.58], [-7.24, -1.38, 14.58], [-7.28, -1.41, 8.31], [-7.65, -2.76, 13.5], [-5.8, -1.06, 13.51], [-8.24, -0.29, 13.53], [-6.78, 0.03, 15.59], [-8.62, -1.71, 15.64], [-6.21, -2.45, 15.59], [-9.69, 2.8, 14.57], [-9.69, 2.78, 8.3], [-10.15, 1.43, 13.48], [-8.28, 3.12, 13.51], [-10.71, 3.93, 13.51], [-9.25, 4.21, 15.58], [-11.12, 2.53, 15.6], [-8.7, 1.71, 15.59], [-9.7, -0.02, 18.7], [-9.68, -0.02, 12.49], [-10.22, -1.34, 17.66], [-8.25, 0.31, 17.67], [-10.67, 1.13, 17.67], [-9.23, 1.42, 19.7], [-11.16, -0.28, 19.75], [-8.74, -0.96, 19.89], [0.03, -0.01, 6.28], [0.01, -0.05, -0.03], [-0.36, -1.46, 5.26], [1.46, 0.32, 5.22], [-0.98, 1.01, 5.16], [0.4, 1.48, 7.23], [-1.47, -0.3, 7.26], [0.97, -0.94, 7.42], [-2.43, 1.41, 10.39], [-2.43, 1.42, 4.14], [-2.89, -0.04, 9.4], [-0.99, 1.71, 9.35], [-3.4, 2.43, 9.3], [-2.04, 2.85, 11.37], [-3.88, 1.15, 11.45], [-1.47, 0.34, 11.45], [-2.42, -1.39, 14.55], [-2.42, -1.39, 8.29], [-2.9, -2.77, 13.47], [-1.01, -1.11, 13.48], [-3.41, -0.23, 13.57], [-1.95, -0.01, 15.61], [-3.82, -1.71, 15.61], [-1.44, -2.5, 15.57], [-2.4, -4.31, 18.65], [-2.41, -4.19, 12.47], [-2.9, -5.66, 17.65], [-0.98, -3.97, 17.6], [-3.36, -3.14, 17.67], [-1.84, -2.91, 19.67], [-3.78, -4.5, 19.76], [-1.41, -5.35, 19.72], [-4.87, 5.61, 10.37], [-4.84, 5.57, 4.16], [-5.23, 4.12, 9.43], [-3.38, 5.9, 9.38], [-5.84, 6.48, 9.14], [-4.8, 7.2, 11.08], [-6.33, 5.25, 11.38], [-3.88, 4.66, 11.55], [-4.85, 2.82, 14.57], [-4.85, 2.79, 8.31], [-5.38, 1.43, 13.56], [-3.44, 3.01, 13.47], [-5.84, 3.9, 13.51], [-4.4, 4.19, 15.6], [-6.29, 2.51, 15.62], [-3.88, 1.7, 15.6], [-4.85, 0.01, 18.72], [-4.84, 0.1, 12.54], [-5.23, -1.4, 17.71], [-3.4, 0.31, 17.69], [-5.82, 1.1, 17.69], [-4.37, 1.39, 19.77], [-6.25, -0.31, 19.77], [-3.79, -1.04, 19.83], [-4.85, -2.77, 22.9], [-4.82, -2.8, 16.65], [-5.17, -4.17, 21.86], [-3.36, -2.32, 21.87], [-5.81, -1.68, 21.86], [-4.38, -1.37, 23.92], [-6.29, -3.09, 23.91], [-3.85, -3.81, 23.93], [-7.24, 6.99, 14.52], [-7.28, 6.98, 8.29], [-7.71, 5.6, 13.49], [-5.78, 7.29, 13.52], [-8.28, 8.05, 13.5], [-6.85, 8.4, 15.55], [-8.72, 6.67, 15.56], [-6.3, 5.9, 15.59], [-7.26, 4.19, 18.7], [-7.27, 4.19, 12.46], [-7.73, 2.8, 17.68], [-5.84, 4.5, 17.65], [-8.26, 5.29, 17.67], [-6.79, 5.59, 19.73], [-8.69, 3.89, 19.75], [-6.27, 3.1, 19.74], [-7.26, 1.39, 22.88], [-7.27, 1.4, 16.65], [-7.66, -0.02, 21.88], [-5.81, 1.7, 21.84], [-8.22, 2.48, 21.81], [-6.79, 2.79, 23.92], [-8.71, 1.11, 23.9], [-6.24, 0.34, 23.94], [0.01, 2.78, 14.53], [0.0, 2.82, 8.33], [-0.43, 1.33, 13.56], [1.48, 3.05, 13.52], [-0.91, 3.74, 13.39], [0.4, 4.22, 15.53], [-1.45, 2.48, 15.57], [0.95, 1.75, 15.65], [0.0, -0.01, 18.7], [-0.01, 0.0, 12.45], [-0.48, -1.44, 17.7], [1.41, 0.29, 17.65], [-1.01, 1.06, 17.69], [0.41, 1.38, 19.75], [-1.46, -0.32, 19.81], [0.95, -1.11, 19.76], [-2.53, 7.08, 14.4], [-2.42, 6.99, 8.35], [-2.67, 5.29, 13.86], [-0.96, 7.35, 13.54], [-3.48, 8.64, 14.0], [-1.91, 8.39, 15.67], [-3.89, 6.68, 15.55], [-1.4, 6.05, 15.66], [-2.42, 4.2, 18.69], [-2.43, 4.2, 12.52], [-2.87, 2.79, 17.67], [-0.99, 4.52, 17.67], [-3.42, 5.27, 17.66], [-2.0, 5.6, 19.73], [-3.84, 3.86, 19.76], [-1.45, 3.11, 19.76], [-4.86, 8.38, 18.68], [-4.65, 8.32, 12.56], [-5.29, 6.97, 17.67], [-3.4, 8.68, 17.69], [-5.85, 9.42, 17.61], [-4.5, 9.82, 19.65], [-6.3, 8.07, 19.74], [-3.88, 7.33, 19.78], [-4.84, 5.58, 22.87], [-4.84, 5.6, 16.61], [-5.26, 4.16, 21.85], [-3.42, 5.88, 21.82], [-5.84, 6.66, 21.83], [-4.41, 6.97, 23.92], [-6.28, 5.26, 23.9], [-3.84, 4.49, 23.91]]}}, "run_times": ["r²SCAN relaxation of the crystal's own cell in VASP (8 atoms): 369 s on 16 vCPUs (Intel Xeon).", "r²SCAN relaxation in VASP (176 atoms): 437 s on 32 vCPUs (Intel Xeon).", "a leg of a r²SCAN trajectory in VASP, 27 runs (176 atoms): 343 to 3,830 s each on 32 vCPUs (AMD EPYC, Intel Xeon).", "r²SCAN relaxation after a trajectory, in VASP (176 atoms): 893 s on 32 vCPUs (AMD EPYC).", "single points in VASP (r²SCAN, PBEsol, RPBE), 3 runs (176 atoms): 202 to 272 s each on 32 vCPUs (Intel Xeon).", "single point in VASP (r²SCAN), 4 runs (176 atoms): 251 to 695 s each on 32 vCPUs (AMD EPYC, Intel Xeon).", "single points in VASP (r²SCAN, HSE06), 3 runs (176 atoms): 1,092 to 1,642 s each on 32 vCPUs (AMD EPYC, Intel Xeon).", "r²SCAN single point in VASP, with Bader's charges by critic2 (176 atoms): 209 s on 32 vCPUs (AMD EPYC)."]}